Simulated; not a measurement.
{"formula": "C10H16Br6In2P2", "space_group": "Pm", "property": "band gap", "method": {"name": "HSE06, without phonons or spin–orbit coupling, but for the values that name the coupling", "program": "dft", "known_error": "In our tests on crystals of molecules or rare-gas atoms, HSE06's gap was 2 to 4.6 eV narrower than our G₀W₀'s and 3.8 narrower than one measured band gap, though 0.3 above one edge of absorption."}, "notes": ["Coordinates of k are in the reciprocal axes of the conventional cell."], "values": {"band_gap_eV": 4.53, "gap_type": "indirect", "valence_top_at": "zone-boundary point k = (0.5, 0.5, 0)", "conduction_bottom_at": "Γ", "least_direct_gap_eV": 4.61, "least_direct_gap_at": "Γ", "band_gap_with_spin_orbit_eV": 4.5}, "structure": {"cell": {"a": 6.992, "b": 10.488, "c": 7.943, "beta": 95.79}, "sites": [["In", "1a", 0.003, 0, 0.0015], ["In", "1b", 0.1297, 0.5, 0.2879], ["C", "2c", 0.3987, 0.0662, 0.4438], ["C", "2c", 0.5323, 0.1324, 0.5509], ["C", "2c", 0.6664, 0.0672, 0.6617], ["C", "2c", 0.6953, 0.2883, 0.8861], ["C", "2c", 0.9921, 0.2383, 0.6629], ["P", "2c", 0.8328, 0.1633, 0.7986], ["H", "2c", 0.077, 0.1658, 0.6059], ["H", "2c", 0.0884, 0.3028, 0.7383], ["H", "2c", 0.2961, 0.1184, 0.3588], ["H", "2c", 0.5313, 0.2358, 0.5475], ["H", "2c", 0.5865, 0.2467, 0.9585], ["H", "2c", 0.6257, 0.3482, 0.7853], ["H", "2c", 0.793, 0.346, 0.9705], ["H", "2c", 0.9078, 0.2917, 0.5631], ["Br", "1a", 0.3536, 0, 0.9618], ["Br", "1a", 0.8874, 0, 0.2865], ["Br", "1b", 0.3269, 0.5, 0.5724], ["Br", "1b", 0.7764, 0.5, 0.3245], ["Br", "2c", 0.2128, 0.3089, 0.1166]], "relaxed_in": "r²SCAN+rVV10", "starting_structure": "a measured one from the Crystallography Open Database"}, "ground_state": {"method": "r²SCAN+rVV10", "program": "dft", "energy_above_hull_meV_per_atom": 64, "band_gap_eV": 3.8, "magnetic_order": "none"}, "notes_on_the_results": {"notes": ["The gap with spin–orbit coupling is HSE06's, less the 0.03 eV that the coupling takes from the gap in r²SCAN on this structure."]}, "run_times": {"this_property": ["HSE06 single point with band energies (36 atoms, 12 k-points, bands at 6 k-points): 51 s on 16 vCPUs (Intel Xeon).", "r²SCAN single point (36 atoms, 20 k-points): 39 s on 4 vCPUs (Intel Xeon).", "r²SCAN single point (36 atoms, 72 k-points): 23 s on 16 vCPUs (Intel Xeon).", "r²SCAN single point with band energies, 2 runs (36 atoms, 20 k-points): 16 s (bands at 15 k-points) and 69 s (bands at 57 k-points) on 16 vCPUs (Intel Xeon).", "r²SCAN+SOC single point with band energies (36 atoms, 20 k-points, with a search for the band edges over many further k-points): 3.1 min on 16 vCPUs (Intel Xeon).", "Together these used 95 vCPU-minutes.", "Of these, the runs added for a study of the band edges with spin–orbit coupling (methods run: r²SCAN, r²SCAN+SOC) used 81 vCPU-minutes.", "A calculation may also rest on runs that weren't added for it."]}}